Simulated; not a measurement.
{"formula": "CaAu3", "space_group": "P6_3/mmc", "property": "electric field gradients and quadrupole couplings", "method": {"name": "r²SCAN", "program": "dft", "known_error": "These runs use's own PAW data, which differ from the ground state's."}, "notes": ["The gradients are for atoms at rest. Vzz is the tensor's principal value of largest size. A coupling is the size of eQVzz/h, for the isotope's tabulated quadrupole moment Q (Stone, IAEA, INDC(NDS)-0833, 2021).", "Spin–orbit coupling is left out, which can move the gradients at and beside Au. In our tests it moved some heavy elements' by next to nothing, and Bi's in Bi₂Se₃ by over half."], "caution": "Some of these results are doubtful; see the notes after them.", "values": {"sites": {"Ca": {"Vzz_1e21_V_per_m2": -0.73, "asymmetry": 0.0, "isotope": "43Ca", "quadrupole_coupling_size_MHz": 0.72, "highest_NQR_line_MHz": 0.154}, "Au": {"Vzz_1e21_V_per_m2": 11.5, "asymmetry": 0.49, "Vzz_axis": "at right angles to c (towards a neighbouring Ca)", "isotope": "197Au", "quadrupole_coupling_size_MHz": 152, "highest_NQR_line_MHz": 78.9}}}, "structure": {"cell": {"a": 6.051, "c": 4.987}, "sites": [["Ca", "2c", "1/3", "2/3", 0.25], ["Au", "6h", 0.8379, 0.6758, 0.25]], "relaxed_in": "r²SCAN", "starting_structure": "a calculated one from the Alexandria database"}, "ground_state": {"method": "r²SCAN", "program": "dft", "energy_above_hull_meV_per_atom": 46, "magnetic_order": "none"}, "notes_on_the_results": {"notes": ["By Löwdin's projections in the DFT code, Au's d orbitals hold 9.73 electrons, and dxy + dx²−y² − (dxz + dyz)/2 − dz² is +0.01, with z along the axis of Vzz. These counts move charge from anions to cations, so they compare only between sites with like neighbours, and to about 0.03 electron. A positive imbalance makes Vzz more positive, but uneven p orbitals, which aren't counted, often outweigh it.", "The gradient at Au is less sure than the known error says. Those of linear gold(I) were 11 to 38% too small, and those of square-planar gold(III) up to 1.9 mm/s off, most of all where the measured one is near zero.", "At Ca, a coarser mesh of k-points may change the gradient by up to a quarter, or by 0.04 × 10²¹ V/m² where it is small.", "The remaining notes are on the crystal's structure and ground state.", "Another structure of this formula, one built by analogy with a form of YbAu₃, in space group Pmmn, lies 14 meV per atom below the crystal."]}, "run_times": {"this_property": ["r²SCAN single point with electric field gradients (8 atoms, 3,332 k-points): 45 s on 4 vCPUs (Intel Xeon).", "r²SCAN single point with electric field gradients on a coarser k-mesh as a check (8 atoms, 1,573 k-points): 37 s on 4 vCPUs (Intel Xeon).", "r²SCAN single point (8 atoms, 640 k-points): 18 s on 4 vCPUs (AMD EPYC).", "Together these used 6.7 vCPU-minutes."]}}